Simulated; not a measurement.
{"formula": "Hf4AlGe", "space_group": "P4/mcc", "property": "relaxed structure and formation energy", "method": {"name": "r²SCAN", "program": "dft", "known_error": "On alloys and other crystals with few anions or none in our tests, it missed measured formation enthalpies by 0.05 eV per atom and volumes by 1.5% on average. Its competing phases and elements may have used any of our builds. Put on one zero, their energies agreed within 0.13 meV per atom in nine of ten, but about one magnetic run in fifty ended in another state."}, "notes": ["A learned potential took the relaxation's first steps, and DFT finished it. No distortion of lower symmetry was looked for, except any that an order of spins or orbitals brings, so the crystal may be unstable against one.", "The values with spin–orbit coupling rest on a further run, with no atom moved. All the others leave it out.", "The hull is built from a list of measured and predicted phases of these elements, in the same method. Most of those were relaxed by a learned potential and then loosely by DFT, which in a few left the potential's cell as it was.", "In our tests the cohesive energies of 22 transition metals missed by 0.4 eV per atom on average, and a compound carries its elements' errors in proportion.", "The states at the Fermi level are averaged over about 0.1 eV.", "The formation energy is relative to hcp Hf, fcc Al and diamond Ge."], "values": {"formation_energy_eV_per_atom": -0.518, "energy_above_hull_meV_per_atom": 23, "cohesive_energy_eV_per_atom": 6.0, "band_gap_eV": 0.0, "states_at_fermi_level_per_eV_per_atom": 0.62, "unenhanced_sommerfeld_coefficient_mJ_per_K2_per_mol_of_atoms": 1.46, "density_g_per_cm3": 11.43, "volume_Å3_per_atom": 19.7, "magnetic_order": "none", "formation_energy_with_spin_orbit_eV_per_atom": -0.519, "band_gap_with_spin_orbit_eV": 0.0, "states_at_fermi_level_with_spin_orbit_per_eV_per_atom": 0.62, "dimensions_of_bonding": 3, "is_polar": false, "nearest_neighbours_Å": {"Al–Al": 2.64, "Ge–Ge": 2.64, "Hf–Ge": 2.84}, "neighbours": {"Hf": "2 Ge at 2.84 Å, 2 Al at 2.88 Å and 11 Hf at 2.90 to 3.62 Å", "Al": "2 Al at 2.64 Å and 8 Hf at 2.88 Å", "Ge": "2 Ge at 2.64 Å and 8 Hf at 2.84 Å"}, "lowest_mixture_of_other_formulas": [{"formula": "Hf2Ge", "space_group": "I4/mcm", "share_of_atoms": 0.5, "formation_energy_eV_per_atom": -0.718, "structure_is_from": "the Materials Project"}, {"formula": "Hf4Al3", "space_group": "P6/mmm", "share_of_atoms": 0.389, "formation_energy_eV_per_atom": -0.446, "structure_is_from": "the Materials Project"}, {"formula": "Hf", "share_of_atoms": 0.111}], "energy_above_that_mixture_meV_per_atom": 14}, "structure": {"cell": {"a": 6.69, "c": 5.283}, "sites": [["Hf", "8m", 0.1558, 0.3489, 0], ["Al", "2a", 0, 0, 0.25], ["Ge", "2c", 0.5, 0.5, 0.25]], "relaxed_in": "r²SCAN", "before_relaxation": {"source": "a calculated one from the Alexandria database", "space_group": "P4/mcc", "cell": {"a": 6.721, "c": 5.295}, "sites": [["Hf", "8m", 0.1548, 0.3483, 0], ["Al", "2a", 0, 0, 0.25], ["Ge", "2c", 0.5, 0.5, 0.25]]}}, "notes_on_the_results": {"notes": ["The crystal lies 23 meV per atom above another structure of this formula, one built by analogy with a form of Hf₄GaGe, in space group I422. That structure has a formation energy of −0.541 eV per atom and 19.6 Å³ per atom, and is listed with 6 atoms in its primitive cell. On its own mesh of k-points, that structure's gap is zero in r²SCAN.", "The relaxed crystal is itself among the listed phases, one from Alexandria.", "No lower state came from starting with parallel spins."]}, "run_times": {"relaxation_and_ground_state": ["The learned potential PET-MAD, first guess at the structure, which DFT may not use (12 atoms): 15 s on 4 vCPUs (AMD EPYC).", "r²SCAN single point, 5 runs (12 atoms): from 8 s (128 k-points, light settings) to 29 s (128 k-points, spin-polarised, light settings) on 4 vCPUs, summing to 85 s.", "r²SCAN relaxation (12 atoms, 160 k-points, 5 steps): 23 s on 4 vCPUs (Intel Xeon 6975P-C).", "r²SCAN single point with band energies (12 atoms, 180 k-points, bands at 118 k-points): 48 s on 4 vCPUs (Intel Xeon 6975P-C).", "r²SCAN single point with density of states (12 atoms, 108 k-points, 864-point k-mesh for the density of states): 43 s on 4 vCPUs (Intel Xeon Platinum 8259CL).", "r²SCAN+SOC single point with density of states (12 atoms, 108 k-points, 864-point k-mesh for the density of states): 71 s on 4 vCPUs (Intel Xeon 6975P-C).", "Together these used 19 vCPU-minutes."]}}